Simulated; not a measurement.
{"formula": "Nb2O5", "space_group": "C2/m", "property": "point defect", "of": {"defect": "Hf on Nb's site"}, "method": {"name": "r²SCAN supercell at one k-point, searched from several starting structures in PBEsol, relaxed in VASP, given its energies by single points in our DFT code, corrected for its size, and set against HSE06's band edges, with VASP's changes of energy in a larger supercell of 140 atoms", "program": "VASP 6.6.1 for the supercells' structures, with our DFT code for their energies, our DFT code for the band edges and the permittivity, and pydefect 0.10.1 for the correction", "known_error": "Twenty-four acceptors' levels were 0.26 eV from measured ones on average, and mostly too deep; formation energies were 0.5 eV off for Schottky and Frenkel pairs, nearly all in halides, and a like calculation of neutral oxygen vacancies was 0.8 eV off; those tests had no larger supercell, with which 21 acceptors' error fell from 0.22 to 0.16 eV. All those tests but the oxygen vacancies' had VASP's energies for the supercells, and not our DFT code's. The cells weren't relaxed again in our DFT code, which would usually change the energies only slightly. A capture's relaxation and emission peak are more sensitive to that."}, "notes": ["Charges from +3 to −1 were calculated, in a supercell of 63 atoms whose images lie 9.5 Å apart. There, at one mean-value k-point, away from Γ, VASP relaxed 41 defect structures with PBEsol, and then, with r²SCAN, the best at each charge that the defect held. A relaxation stops, often at its first step in the second functional, once it is predicted to gain under 4 meV more in the first or 8 meV in the second, and that gain is counted. One that runs out of steps may have up to 50 meV left. The size correction (after Kumagai and Oba) uses a static permittivity of 12 to 27 by axis.", "Where Hf has a partly filled d or f shell, its levels are less sure, since r²SCAN misplaces such a shell.", "Its structure at a charge of +1 isn't described here, and may differ by bonds that are broken or made. Only the nearest neighbours are listed, so longer bonds may be left out. In such a compound of Nb, HSE06's gap may be too wide as well as too narrow, and the levels' depths err with it. The edges' error also passes into the formation energies of charged states, and of those with a shallow or localised carrier.", "The remaining notes are on the crystal's structure and ground state.", "The gap in r²SCAN is typically 20 to 30% too narrow, by our tests."], "caution": "Some of these results are doubtful; see the notes after them.", "structure": {"cell": {"a": 12.895, "b": 3.824, "c": 3.983, "beta": 90.7}, "sites": [["Nb", "4i", 0.1463, 0, 0.0664], ["O", "2a", 0, 0, 0], ["O", "4i", 0.1487, 0, 0.512], ["O", "4i", 0.3152, 0, 0.996]], "relaxed_in": "r²SCAN", "starting_structure": "a calculated one from the Materials Project"}, "values": {"host_band_gap_eV": 3.72, "stable_charges": null, "transition_levels": [{"charges": "+2/+1", "above_valence_band_eV": null, "below_conduction_band_eV": null}, {"charges": "+1/-1", "above_valence_band_eV": null, "below_conduction_band_eV": null}], "formation_energy_with_fermi_level_at_valence_band_top_eV": {"+3": -0.81, "+2": -1.16, "+1": null, "0": 2.12, "-1": 3.17}, "formation_energy_with_fermi_level_in_mid_gap_eV": 1.3, "growth_for_these_energies": {"favours_the_defect": "most", "chemical_potentials_from_elements_at_0_K_eV": {"Hf": -9.21, "Nb": -7.33}, "in_equilibrium_with": ["O₂ gas at 1000 K and 1 bar", "solid HfO₂ from the Materials Project"]}, "unpaired_electrons": {"+2": 1, "+1": 0, "-1": 0}, "capture_of_a_carrier": {"charge_before": 0, "captures": "electron", "zero_phonon_line_eV": 2.68, "relaxation_energy_eV": null, "mean_phonon_energy_meV": null, "huang_rhys_factor": null, "classical_barrier_to_nonradiative_capture_eV": null, "emission_peak_if_radiative_eV": null, "emission_width_at_300_K_eV": null}}, "ground_state": {"method": "r²SCAN", "program": "our DFT code", "energy_above_hull_meV_per_atom": 8, "magnetic_order": "none"}, "notes_on_the_results": {"notes": ["Aligned by the mean electrostatic potential, HSE06's valence-band top lies 0.70 eV below r²SCAN's, and its conduction-band bottom 0.34 eV above r²SCAN's, whose gap is 2.69 eV with the supercell's settings. Unless it is said below, a deep level stays put while those edges move, so its depth changes by that edge's shift.", "The formation energies and levels are from single points in our DFT code with r²SCAN, at the same k-point, on the structures that VASP relaxed: the perfect cell's and the defect's at charges of +3, +2, +1, 0 and −1. The elements' energies are our DFT code's too, as the chemical potentials are. The structures, the spins, the orbitals that decide which states count, the changes in the larger supercell and the relaxation that follows a capture are VASP's. So are r²SCAN's own gap and band edges above.", "With r²SCAN, VASP also relaxed the states that are stable or nearly so in a larger supercell, of 140 atoms whose images lie 12.9 Å apart, and corrected them likewise. That changed their energies by −0.06 eV at +2, +0.05 eV at +1, +0.06 eV at 0 and +0.04 eV at −1. The results include those changes, while the structures, the relaxation that follows a capture and any other state's energy are the first cell's. Counting from the valence-band top, the first cell alone gave (+2/−1) at 1.41 eV. Not all of that is settled.", "At a charge of −1, it has 6 O at 1.92 to 2.22 Å, where Nb had 6 O at 1.77 to 2.21 Å. At a charge of +2, with one unpaired electron and 90% of the atoms' spin on two O, it has 6 O at 1.92 to 2.28 Å, where Nb had 5 O at 1.77 to 2.20 Å, and lies 0.3 Å off the site, and 2 O atoms have moved 0.9 to 1.0 Å off their sites.", "At a charge of +3 it or the atoms near it can rearrange, but the best such structure that was found misses being stable by 0.35 eV where it comes nearest: it has 4 O at 1.90 to 2.03 Å, where Nb had 4 O at 1.77 to 1.99 Å (of which 1 O is now 2.42 Å away), and lies 0.3 Å off the site, and one O atom has moved 1.8 Å off its site.", "At a charge of 0 the defect can capture an electron from the conduction-band bottom, which frees 2.68 eV. The energy that the atoms then give to phonons is too sensitive to the small forces that were left on the initial structure, so it isn't given, and nor is what follows from it. Any error in HSE06's gap passes into these energies. This capture is at the level (0/−1), 1.04 eV above the valence-band top and 2.68 eV below the conduction-band bottom. That isn't among the levels above, since the state at a charge of 0 misses being stable by 0.40 eV where it comes nearest. In that state, with one unpaired electron and 64% of the atoms' spin on one O, it has 6 O at 1.95 to 2.17 Å, where Nb had 6 O at 1.77 to 2.21 Å.", "The closed shell at a charge of +1 came out unstable beside a stable open one, from whose structure it wasn't started. So a lower form or spin of it may have been missed, and its energy and levels aren't settled.", "These numbers aren't settled, and are only for information. The charges that came out stable are +2 and −1. With the Fermi level at the valence-band top, the formation energy came out at 0.48 eV at a charge of +1. Counted from the valence-band top, the runs put the level (+2/−1) at 1.44 eV.", "O₂ is taken as no richer than at 1000 K and 1 bar, and all else is at 0 K. With the Fermi level less than 0.58 eV above the valence-band top, or less than 0.56 eV below the conduction-band bottom, its energy is below zero, so it would form until it had pushed the Fermi level back.", "The remaining notes are on the crystal's structure and ground state.", "The crystal lies 8 meV per atom above another structure of this formula, a measured one (COD 1528678) in space group C2/c."]}, "run_times": {"this_property": ["Our DFT code, r²SCAN single point, 7 runs: from 2 s (7 atoms, 100 k-points) to 80 s (63 atoms, 1 k-point, spin-polarised) on 4 vCPUs, summing to 4.2 min.", "Our DFT code, HSE06 single point with band energies (7 atoms, 100 k-points, bands at 3 k-points): 19 s on 16 vCPUs (AMD EPYC).", "Our DFT code, r²SCAN single point with band energies (7 atoms, 192 k-points, bands at 4 k-points): 5 s on 4 vCPUs (Intel Xeon Platinum 8488C).", "Our DFT code, r²SCAN DFPT Γ-point phonons, permittivity and Born charges with their ground state (7 atoms, 100 k-points, further k-points of its own for the field's response): 43 s on 4 vCPUs (Intel Xeon 6975P-C).", "pydefect, finite-size charge corrections, 47 runs: 2 to 3 s each on 4 vCPUs (AMD EPYC), summing to 98 s.", "Its runs, timed or not, include those on the perfect crystal, and any on an element, but not those behind its hull of competing phases."]}}